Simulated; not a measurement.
{"formula": "UTe2I2", "space_group": "C2/m", "property": "band gap", "method": {"name": "HSE06, without phonons or spin–orbit coupling", "program": "dft", "known_error": "We have no test on such magnets, and in our tests on four magnetic dioxides of actinides HSE06 missed the measured gap by 0.3 eV on average."}, "notes": ["Whether the gap is direct is judged in the zone of the magnetic cell, which is twice as large as the crystal's primitive cell and folds its bands.", "Spin–orbit coupling, which is left out, splits a partly filled f shell, and may change this gap markedly.", "The remaining notes are on the crystal's structure and ground state.", "A partly filled 5f shell has several states in r²SCAN, and a calculation can end in one that is up to 0.1 eV per atom above the lowest, with another gap and another ranking of the magnetic orders.", "The ground state's moments on uranium are the spins alone, without the orbital moments that spin–orbit coupling brings. The real moments on uranium, and their order, may be quite different, or they may vanish.", "r²SCAN puts the filled 5f levels of uranium too high and the empty ones too low, so the real gap may be much wider than r²SCAN's, as it was by 1.5 to 2 eV in our tests of three dioxides.", "r²SCAN+rVV10 can choose the wrong magnetic order, or give one to a crystal that really has none."], "caution": "The crystal's structure or ground state is in some doubt; see the notes after the results.", "values": {"band_gap_eV": 1.51, "gap_type": "indirect", "least_direct_gap_eV": 1.54, "band_gap_with_spin_orbit_eV": null}, "structure": {"cell": {"a": 7.605, "b": 14.192, "c": 7.727, "beta": 111.9}, "sites": [["U", "4g", 0, 0.1434, 0], ["Te", "4i", 0.1303, 0, 0.3387], ["Te", "4i", 0.3415, 0, 0.1236], ["I", "8j", 0.2282, 0.2071, 0.748]], "relaxed_in": "r²SCAN+rVV10", "starting_structure": "a calculated one, made by putting other elements into a structure from the Materials Project or the Crystallography Open Database and relaxing it with the learned potential PET-OMat"}, "ground_state": {"method": "r²SCAN+rVV10", "program": "dft", "energy_above_hull_meV_per_atom": 7, "band_gap_eV": 0.78, "band_gap_with_spin_orbit_eV": 0.7, "magnetic_order": "antiferromagnetic"}, "notes_on_the_results": {"notes": ["HSE06 with spin–orbit coupling isn't set up here for magnets. The change that the coupling makes in r²SCAN+rVV10 would leave a gap of 1.43 eV, but what it does to this partly filled shell there needn't hold in HSE06.", "The remaining notes are on the crystal's structure and ground state.", "The ground state's band edges weren't searched for again with spin–orbit coupling, so its gap with that may be too wide."]}, "run_times": {"this_property": ["HSE06 single point with band energies, 2 runs (20 atoms, 12 k-points, bands at 8 k-points, spin-polarised): 23 to 33 min each on 32 vCPUs (Intel Xeon).", "PBEsol+U single point, 2 runs (20 atoms, 4 k-points, spin-polarised): 81 s to 13 min each on 4 vCPUs (Intel Xeon).", "PBEsol+U search for the lowest filling of the orbitals (20 atoms, 4 k-points, spin-polarised, light settings): 6.0 min on 4 vCPUs (Intel Xeon).", "Together these used 31 vCPU-hours."]}}